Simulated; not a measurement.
{"formula": "Co(VO)2(PO4)2", "space_group": "P2_1/c", "property": "lattice thermal conductivity", "of": {"temperature_K": 600}, "method": {"name": "the phonons' Boltzmann equation with three-phonon, four-phonon and isotope scattering but none by spins, and wave-like tunnelling between branches, on forces from r²SCAN+U", "program": "The DFT code, phono3py 4.13 and FourPhonon 1.3, with our own scripts for the force constants", "known_error": "In our test of r²SCAN near 300 K on 44 crystals that are bonded in three dimensions, it lay typically 13% above single crystals' measured values and 50% above polycrystals', and one in ten was off by a factor of 2. None of those was a metal or a magnet, or held hydrogen."}, "notes": ["The crystal is taken as perfectly ordered, and any mixing of its elements on one kind of site, as in a solid solution, would usually lower the conductivity, and greatly if their masses differ widely.", "The conductivity is a mean over directions, for the perfect lattice as it is at 0 K, whether or not that survives to this temperature.", "The force constants were fitted to the forces in 36 randomly displaced supercells, with Born charges found by perturbation theory with PBEsol+U, on the crystal as relaxed in that, with a U of 3.32 eV on Co and 2.4 eV on V.", "The strongest bonds set the cubic forces' share, which says little of a loosely held atom.", "The carriers' medians are weighted by the heat that each mode carries, and that of the free path needn't be the product of the other two. These medians follow whichever modes still carry the heat, so more scattering can raise them.", "Branches are counted from the lowest at each wavevector.", "The phonons' mesh has 245 wavevectors, and a listed mode's share of the heat is that of all its equivalent wavevectors together. The modes nearest Γ also stand for the longer waves that the mesh misses, so their shares, and those of the lowest frequencies, depend on the mesh. The four-phonon rates are sampled at random, so the lifetime and share of a mode that is scattered mostly that way can be far off.", "Tunnelling between branches is in the conductivity, and is left out of the shares of the heat and of the medians.", "An element's sites are numbered in the order in which the structure lists them.", "The heat capacity and the diffusivity too are the vibrations' alone.", "Wavevectors q are in the reciprocal axes of the conventional cell.", "The remaining notes are on the crystal's structure and ground state.", "In our tests on oxides, the gap in r²SCAN with a U missed measured ones by 0.5 eV on average, and was about as often too wide as too narrow.", "r²SCAN+U can choose the wrong magnetic order, or give one to a crystal that really has none."], "values": {"conductivity_W_per_m_K": 2.6, "conductivity_by_axis_W_per_m_K": {"a": 2.9, "b": 2.7, "c": 2.2}, "principal_conductivities_W_per_m_K": [2.2, 2.7, 2.9], "isotopically_pure_conductivity_W_per_m_K": 2.6, "conductivity_in_100_nm_grains_W_per_m_K": 2.3, "conductivity_by_axis_within_one_100_nm_grain_W_per_m_K": {"a": 2.5, "b": 2.4, "c": 2.1}, "frequency_below_which_heat_is_carried_in_100_nm_grains_cm-1": {"50%": 79, "90%": 608}, "percent_of_heat_by_the_lowest_three_branches_in_100_nm_grains": 57, "lattice_thermal_diffusivity_mm2_per_s": 0.83, "isochoric_heat_capacity_MJ_per_m3_K": 3.19, "heat_carriers": {"median_free_path_nm": 10, "median_speed_km_per_s": 3.5, "median_lifetime_ps": 2.6, "percent_of_heat_capacity_that_carries_half_the_heat": 0.58}, "frequency_below_which_heat_is_carried_cm-1": {"50%": 73, "90%": 420}, "percent_of_heat_by_frequency_cm-1": {"0 to 100": 64, "100 to 200": 16, "200 to 300": 6, "300 to 400": 4, "400 to 500": 1, "500 to 600": 1, "600 to 700": 1, "700 to 800": 0, "800 to 900": 5, "over 900": 3}, "percent_of_heat_by_branch": {"1": 23, "2": 26, "3": 15, "4": 2, "5": 2, "6": 2, "7 to 90": 30}, "modes_that_carry_the_most_heat": [{"branch": 1, "at": "q = (1/7, 0, 0)", "equivalent_wavevectors": 2, "frequency_cm-1": 28, "speed_km_per_s": 3.7, "lifetime_ps": 34, "percent_of_heat": 4.5}, {"branch": 2, "at": "q = (0, 1/7, 0)", "equivalent_wavevectors": 2, "frequency_cm-1": 29, "speed_km_per_s": 4.4, "lifetime_ps": 24, "percent_of_heat": 3.7}, {"branch": 2, "at": "q = (1/7, 1/7, 0)", "equivalent_wavevectors": 4, "frequency_cm-1": 42, "speed_km_per_s": 4.0, "lifetime_ps": 11, "percent_of_heat": 2.8}, {"branch": 2, "at": "q = (1/7, 0, 0)", "equivalent_wavevectors": 2, "frequency_cm-1": 34, "speed_km_per_s": 4.3, "lifetime_ps": 15, "percent_of_heat": 2.7}, {"branch": 3, "at": "q = (1/7, 0, 0)", "equivalent_wavevectors": 2, "frequency_cm-1": 62, "speed_km_per_s": 7.5, "lifetime_ps": 4.9, "percent_of_heat": 2.6}, {"branch": 3, "at": "q = (0, 1/7, 0)", "equivalent_wavevectors": 2, "frequency_cm-1": 40, "speed_km_per_s": 5.9, "lifetime_ps": 8.9, "percent_of_heat": 2.5}, {"branch": 2, "at": "q = (1/7, 1/7, −1/5)", "equivalent_wavevectors": 4, "frequency_cm-1": 43, "speed_km_per_s": 3.7, "lifetime_ps": 7.9, "percent_of_heat": 2.0}, {"branch": 1, "at": "q = (0, 1/7, 0)", "equivalent_wavevectors": 2, "frequency_cm-1": 27, "speed_km_per_s": 4.1, "lifetime_ps": 14, "percent_of_heat": 2.0}], "heat_capacity_weighted_anharmonic_linewidth_percent_of_frequency": 4.0, "cubic_forces_at_classical_thermal_displacements_percent_of_harmonic": 19, "four_phonon_percent_of_heat_carrying_phonons_scattering": 21, "tunnelling_percent_of_conductivity": 32}, "structure": {"cell": {"a": 7.289, "b": 7.304, "c": 7.356, "beta": 119.97}, "sites": [["Co", "2a", 0, 0, 0], ["V", "4e", 0.2623, 0.2228, 0.4611], ["P", "4e", 0.252, 0.6234, 0.249], ["O", "4e", 0.0538, 0.7489, 0.1452], ["O", "4e", 0.2274, 0.0027, 0.9058], ["O", "4e", 0.2358, 0.1609, 0.2328], ["O", "4e", 0.2658, 0.5083, 0.0849], ["O", "4e", 0.4406, 0.7512, 0.3601]], "relaxed_in": "r²SCAN+U (U = 2.3 eV on Co and 1 eV on V)", "starting_structure": "a calculated one from the Materials Project"}, "ground_state": {"method": "r²SCAN+U", "program": "dft", "energy_above_hull_meV_per_atom": 0, "magnetic_order": "antiferromagnetic"}, "notes_on_the_results": {"notes": ["The direction of the lowest principal value lies 9° from c.", "The forces are those of the antiferromagnetic state that was calculated, at 0 K. Its spins or orbitals then have less symmetry than the crystal, so the fit averages the force constants over their domains, and misses the harmonic forces by 0.4%. Heat that the spins carry is left out, and so is their scattering of phonons. That scattering would lower the lattice's part, above all where the spins are disordered. In our test at 300 K, MnF₂, MnO and MnTe, and NiO and Fe₂O₃ with a U, came out at 0.7 to 1.4 times their measured conductivities, but Cr₂O₃ at 3.4 times.", "The conductivity would be 24% higher without four-phonon scattering, and unchanged in the relaxation-time approximation.", "Our own correction for the longest sound waves, which phono3py's mesh samples poorly, gives 11% of the conductivity.", "The grains' walls are taken to scatter every phonon. The conductivity in grains includes 0.84 W/(m K) of tunnelling, which was calculated again with the walls' scattering added to the modes' widths. The values by axis within one grain include tunnelling.", "Tunnelling isn't calculated again for the mean values without four-phonon scattering and with one isotope of each element, but is held at 0.84 W/(m K).", "By the fitted force constants, the lowest optical mode at Γ is 94 cm⁻¹, with 91% of its kinetic energy on O (43% on O4 and 18% on O1); and the lowest mode of the waves that double the cell, at q = (1/2, 1/2, 1/2), is 74 cm⁻¹, with 70% of its kinetic energy on O (27% on O4 and 18% on O5) and 18% on Co. A mode can be low because its atoms are heavy, so these shares needn't show which atom is held most loosely.", "A separate calculation of its harmonic spectrum, by frozen waves, found no imaginary mode at its own wavevectors."]}, "run_times": {"this_property": ["Drawing of randomly displaced supercells: 6 s on 4 vCPUs (AMD EPYC).", "r²SCAN+U single point, 38 runs (spin-polarised): from 2.4 min (180 atoms, 4 k-points) to 25 min (300 atoms, 3 k-points) on 16 vCPUs (AMD EPYC), summing to 5.9 h.", "r²SCAN+U single point, 2 runs (300 atoms, 6 k-points, spin-polarised): 7.5 to 9.6 min each on 32 vCPUs (AMD EPYC).", "PBEsol+U single point, 3 runs (60 atoms, spin-polarised): from 35 s (18 k-points) to 94 s (60 k-points) on 16 vCPUs (AMD EPYC), summing to 2.8 min.", "PBEsol+U search for the lowest filling of the orbitals (60 atoms, 4 k-points, spin-polarised, light settings): 1.9 min on 16 vCPUs (AMD EPYC).", "PBEsol+U relaxation (60 atoms, 18 k-points, spin-polarised, 7 steps): 70 s on 16 vCPUs (AMD EPYC).", "PBEsol+U single point with band energies, 3 runs (60 atoms, 60 k-points, spin-polarised): from 1.8 min (bands at 11 k-points) to 2.9 min (bands at 38 k-points) on 16 vCPUs (AMD EPYC), summing to 7.3 min.", "PBEsol+U DFPT permittivity and Born charges with their ground state (60 atoms, 24 k-points, 96-point k-mesh for the field's response in a reduced basis, spin-polarised): 19 min on 32 vCPUs (AMD EPYC).", "phono3py and FourPhonon, phonon Boltzmann transport with three-phonon scattering and randomly sampled four-phonon processes, after a fit of force constants to given forces (30 atoms, 245 three-phonon q-points): 10 min on 16 vCPUs (Intel Xeon).", "Together these used 120 vCPU-hours."]}}